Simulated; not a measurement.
{"material": "CuZn on β-Ga₂O₃(100)", "family": "contacts to zinc oxide and gallium oxide", "design": {"semiconductor": "beta-Ga2O3", "face": "(100)", "contact": "CuZn"}, "name": "CuZn on β-Ga₂O₃(100)", "semiconductor": "beta-Ga2O3", "semiconductor_face": "(100)", "contact": "CuZn", "contact_structure": "relaxed from COD 9008814", "contact_space_group": "Pm-3m", "spin": "none, so any magnetic order is left out", "terminating_element": null, "segregated_element": null, "method": "Periodic cells of alternating semiconductor and contact, each with two interfaces and its own orientation of the contact, which takes the strain. The learned potential PET-MAD chose each cell's endings and arrangement. The DFT code then relaxed all but the semiconductor's middle in r²SCAN (PAW, 480 eV). A barrier joins r²SCAN's Fermi level to the bulk's HSE06 band edges through the electrostatic potential in that middle. It and the interface energy are means of the cell's two interfaces. The interface energy is against the bulk semiconductor and the strained contact, whose strain energy is the learned potential's, at the chemical potentials given, which are in the middle of any range that is left free, and against the pure element for any added atoms. That with no reservoir has each cell at the potentials that favour it least, of those that the two crystals allow. A relaxation has settled once its forces are under 0.12 eV/Å and the next step promises under 0.03 eV, or once they are under 0.35 eV/Å and two steps have gained under 0.03 eV.", "check_against_measurements": {"summary": "This method failed its comparison with measurements on such contacts. Against published electron barriers of 28 contacts on ZnO and β-Ga₂O₃, it was 0.57 eV off (root mean square), and 0.28 eV too low on average. The difference between two contacts was 0.75 eV off, which is worse than the 0.25 eV of predicting none, as it makes barriers vary with the metal far more than measured ones do. Compounds and interface energies are unchecked. That comparison came before the search was made to favour stoichiometric faces, and a rerun of most of its cases was still worse than predicting none. The calculated gaps of ZnO and β-Ga₂O₃ are only 2.50 and 4.19 eV, against a measured 3.35 (as quoted in Allen's thesis, University of Canterbury, 2008) and 4.88 (as quoted by Mock et al., Physical Review B 96, 245205, 2017), so hole barriers are probably too low. So these values are this method's, and aren't known to be a real contact's.", "properties": {}}, "notes": ["every interface is clean and at 0 K; the search lets the outer 3 to 4 Å of each crystal mix, which for a reactive metal can take up most or all of the contact, as that may be only 11 Å thick", "the search is short and can miss the lowest arrangement, and the barriers have no image lowering or band bending", "the k-mesh is shifted to leave out the zone's centre, so states at a band's very edge aren't sampled; a negative barrier means that the Fermi level lies in the band, and its size is rough", "in choosing the cells, any more or less O than a stoichiometric face has was priced at whichever end of the semiconductor's range of chemical potentials favours it least"], "caution": "Some of these results are doubtful; see the notes after them.", "electron_barrier_eV": 0.71, "hole_barrier_eV": 3.47, "hse06_band_gap_eV": 4.19, "interface_energy_J_per_m2": 1.4, "interface_energy_with_no_reservoir_J_per_m2": 1.56, "values_are": "means over the cells", "cells_without_a_result": 0, "barrier_standard_error_eV": 0.53, "barrier_standard_error_is": "from the difference between a cell's two interfaces", "chemical_potentials_against_the_elements_eV": {"Ga": -2.61, "O": -1.74, "Cu": -0.11, "Zn": -0.11}, "cells": [{"contact_face": "(100)", "contact_strains_percent": [4.1, -0.5], "area_angstrom2": 35.3, "formula": "Cu16Ga29O44Zn19", "electron_barrier_eV": 0.88, "hole_barrier_eV": 3.3, "interface_energy_J_per_m2": 1.1, "rough_electron_barriers_at_the_semiconductors_upper_and_lower_faces_from_the_field_in_its_middle_eV": [-0.18, 1.95], "k_mesh": [6, 4, 1], "largest_force_eV_per_angstrom": 0.108, "relaxation_settled": true, "thickest_mixed_layer_angstrom": 0.0, "contact_atoms": 35, "contact_atoms_over_3.6_angstrom_from_the_semiconductors": 25, "structure_from_the_learned_potential": {"lattice_angstrom": [[0.0, 5.808, 0.0], [-6.077, 0.0, 0.0], [3.036, 2.862, 35.102]], "species": ["Zn", "Zn", "Zn", "Zn", "Cu", "Cu", "Cu", "Cu", "Zn", "Zn", "Zn", "Ga", "O", "O", "O", "O", "Ga", "Ga", "Ga", "Ga", "O", "O", "O", "O", "O", "O", "O", "O", "Ga", "Ga", "Ga", "Ga", "O", "O", "O", "O", "Ga", "Ga", "Ga", "Ga", "O", "O", "O", "O", "O", "O", "O", "O", "Ga", "Ga", "Ga", "Ga", "O", "O", "O", "O", "Ga", "Ga", "Ga", "Ga", "O", "O", "O", "O", "O", "O", "O", "O", "Ga", "Ga", "Ga", "Ga", "O", "O", "O", "O", "Ga", "Ga", "Ga", "O", "O", "O", "O", "Ga", "Zn", "Zn", "Zn", "Zn", "Cu", "Cu", "Cu", "Cu", "Zn", "Zn", "Zn", "Zn", "Cu", "Cu", "Cu", "Cu", "Zn", "Zn", "Zn", "Zn", "Cu", "Cu", "Cu", "Cu"], "cartesian_positions_angstrom": [[-3.014, 0.051, -13.57], [-0.022, 0.048, -13.572], [-3.05, 2.964, -13.483], [-6.063, 2.966, -13.484], [-1.518, 1.431, -12.156], [-1.519, 4.482, -12.152], [-4.559, 1.403, -12.11], [-4.557, 4.512, -12.105], [-0.012, 2.957, -10.777], [-3.027, 2.956, -10.777], [-1.517, 0.051, -10.07], [-4.557, 0.057, -10.048], [-6.03, 0.058, -8.983], [-3.081, 0.055, -8.984], [-6.075, 2.914, -8.877], [-3.042, 2.913, -8.877], [-1.52, 2.936, -7.82], [-4.558, 2.938, -7.81], [-3.043, 5.75, -7.054], [0.005, 5.75, -7.054], [-1.518, 4.548, -6.969], [-4.557, 4.533, -6.929], [-1.519, 1.345, -6.878], [-4.557, 1.349, -6.863], [-3.035, 0.157, -5.049], [-0.002, 0.157, -5.049], [-3.038, 2.77, -4.931], [0.0, 2.77, -4.931], [-1.519, 1.561, -4.864], [-4.557, 1.561, -4.864], [-3.038, 4.38, -4.054], [0.0, 4.38, -4.054], [-1.519, 4.423, -3.02], [-4.557, 4.423, -3.02], [-1.519, 1.426, -2.931], [-4.557, 1.426, -2.931], [0.0, 1.469, -1.897], [-3.038, 1.469, -1.897], [-1.519, 4.288, -1.087], [-4.557, 4.288, -1.087], [0.0, 3.079, -1.02], [-3.038, 3.079, -1.02], [0.0, 5.69, -0.913], [-3.038, 5.69, -0.913], [-1.519, 4.504, 0.913], [-4.557, 4.504, 0.913], [-1.519, 1.308, 1.02], [-4.557, 1.308, 1.02], [0.0, 0.099, 1.087], [-3.038, 0.099, 1.087], [-1.519, 2.918, 1.897], [-4.557, 2.918, 1.897], [0.0, 2.961, 2.931], [-3.038, 2.961, 2.931], [0.0, 5.772, 3.02], [-3.038, 5.772, 3.02], [-4.557, 0.006, 4.054], [-1.519, 0.006, 4.054], [0.0, 2.826, 4.864], [-3.038, 2.826, 4.864], [-4.557, 1.616, 4.931], [-1.519, 1.616, 4.931], [-4.557, 4.236, 5.076], [-1.519, 4.239, 5.09], [-3.052, 3.048, 6.922], [-6.063, 3.048, 6.922], [-6.064, 5.654, 7.048], [-3.052, 5.654, 7.048], [-1.52, 4.458, 7.035], [-4.558, 4.439, 7.035], [-3.081, 1.468, 7.881], [-6.033, 1.468, 7.881], [-1.519, 1.488, 8.882], [-1.519, 4.328, 9.0], [-4.557, 4.329, 9.036], [-4.557, 1.484, 9.034], [-0.009, 4.363, 10.017], [-3.028, 4.363, 10.017], [-1.52, 1.465, 10.734], [-2.976, 0.14, 11.023], [-0.062, 0.14, 11.023], [-2.978, 2.784, 11.043], [-0.062, 2.783, 11.042], [-4.558, 1.464, 11.031], [-0.062, 5.728, 13.114], [-2.972, 5.731, 13.116], [-0.068, 3.016, 13.121], [-2.969, 3.013, 13.122], [-4.56, 1.465, 14.184], [-1.514, 1.463, 14.451], [-4.556, 4.37, 14.479], [-1.52, 4.375, 14.582], [-3.109, 2.852, 15.905], [-3.105, 0.082, 15.904], [-6.006, 2.855, 15.907], [-6.01, 0.078, 15.907], [-4.554, 4.373, 17.319], [-1.522, 4.361, 17.215], [-4.558, 1.463, 17.447], [-1.518, 1.476, 17.298], [-0.049, 5.795, 18.727], [-2.99, 5.798, 18.729], [-0.028, 2.946, 18.745], [-3.01, 2.943, 18.747], [-4.557, 4.413, 20.149], [-1.52, 4.379, 20.21], [-4.56, 1.42, 20.14], [-1.517, 1.457, 20.175]]}, "structure_relaxed_in_r2scan": {"lattice_angstrom": [[0.0, 5.808, 0.0], [-6.077, 0.0, 0.0], [3.043, 2.845, 34.935]], "species": ["Zn", "Zn", "Zn", "Zn", "Cu", "Cu", "Cu", "Cu", "Zn", "Zn", "Zn", "Ga", "O", "O", "O", "O", "Ga", "Ga", "Ga", "Ga", "O", "O", "O", "O", "O", "O", "O", "O", "Ga", "Ga", "Ga", "Ga", "O", "O", "O", "O", "Ga", "Ga", "Ga", "Ga", "O", "O", "O", "O", "O", "O", "O", "O", "Ga", "Ga", "Ga", "Ga", "O", "O", "O", "O", "Ga", "Ga", "Ga", "Ga", "O", "O", "O", "O", "O", "O", "O", "O", "Ga", "Ga", "Ga", "Ga", "O", "O", "O", "O", "Ga", "Ga", "Ga", "O", "O", "O", "O", "Ga", "Zn", "Zn", "Zn", "Zn", "Cu", "Cu", "Cu", "Cu", "Zn", "Zn", "Zn", "Zn", "Cu", "Cu", "Cu", "Cu", "Zn", "Zn", "Zn", "Zn", "Cu", "Cu", "Cu", "Cu"], "cartesian_positions_angstrom": [[-2.992, 0.071, -13.586], [-0.046, 0.061, -13.586], [-3.084, 2.951, -13.483], [-6.031, 2.96, -13.484], [-1.514, 1.455, -12.146], [-1.523, 4.452, -12.173], [-4.562, 1.393, -12.091], [-4.553, 4.549, -12.107], [-0.006, 2.996, -10.773], [-3.033, 2.99, -10.773], [-1.519, -0.043, -10.091], [-4.557, 0.075, -10.046], [-6.042, 0.059, -8.969], [-3.072, 0.059, -8.969], [-6.074, 2.916, -8.857], [-3.04, 2.916, -8.857], [-1.519, 2.934, -7.818], [-4.557, 2.943, -7.807], [-3.04, 5.75, -7.058], [0.002, 5.75, -7.058], [-1.519, 4.542, -6.941], [-4.557, 4.536, -6.91], [-1.519, 1.343, -6.856], [-4.557, 1.349, -6.847], [-3.036, 0.165, -5.022], [-0.002, 0.165, -5.022], [-3.038, 2.77, -4.931], [0.0, 2.77, -4.931], [-1.519, 1.561, -4.864], [-4.557, 1.561, -4.864], [-3.038, 4.38, -4.054], [0.0, 4.38, -4.054], [-1.519, 4.423, -3.02], [-4.557, 4.423, -3.02], [-1.519, 1.426, -2.931], [-4.557, 1.426, -2.931], [0.0, 1.469, -1.897], [-3.038, 1.469, -1.897], [-1.519, 4.288, -1.087], [-4.557, 4.288, -1.087], [0.0, 3.079, -1.02], [-3.038, 3.079, -1.02], [0.0, 5.69, -0.913], [-3.038, 5.69, -0.913], [-1.519, 4.504, 0.913], [-4.557, 4.504, 0.913], [-1.519, 1.308, 1.02], [-4.557, 1.308, 1.02], [0.0, 0.099, 1.087], [-3.038, 0.099, 1.087], [-1.519, 2.918, 1.897], [-4.557, 2.918, 1.897], [0.0, 2.961, 2.931], [-3.038, 2.961, 2.931], [0.0, 5.772, 3.02], [-3.038, 5.772, 3.02], [-4.557, 0.006, 4.054], [-1.519, 0.006, 4.054], [0.0, 2.826, 4.864], [-3.038, 2.826, 4.864], [-4.557, 1.616, 4.931], [-1.519, 1.616, 4.931], [-4.557, 4.229, 5.046], [-1.519, 4.232, 5.057], [-3.047, 3.045, 6.886], [-6.062, 3.045, 6.886], [-6.062, 5.664, 6.992], [-3.047, 5.664, 6.993], [-1.516, 4.463, 7.032], [-4.555, 4.446, 7.036], [-3.076, 1.463, 7.883], [-6.032, 1.463, 7.883], [-1.516, 1.484, 8.864], [-1.516, 4.336, 8.965], [-4.554, 4.337, 8.998], [-4.554, 1.482, 8.996], [-0.005, 4.361, 10.0], [-3.026, 4.361, 10.0], [-1.515, 1.463, 10.742], [-2.978, 0.14, 10.986], [-0.052, 0.14, 10.986], [-2.979, 2.782, 11.0], [-0.052, 2.781, 11.0], [-4.554, 1.462, 11.09], [-0.127, 5.744, 13.143], [-2.903, 5.748, 13.142], [-0.111, 2.991, 13.139], [-2.92, 2.988, 13.138], [-4.555, 1.456, 14.091], [-1.513, 1.476, 14.509], [-4.55, 4.375, 14.449], [-1.518, 4.353, 14.588], [-3.159, 2.832, 15.882], [-3.125, 0.087, 15.875], [-5.947, 2.839, 15.882], [-5.982, 0.081, 15.874], [-4.549, 4.39, 17.279], [-1.519, 4.334, 17.096], [-4.558, 1.427, 17.44], [-1.511, 1.487, 17.184], [-0.095, 5.784, 18.626], [-2.935, 5.793, 18.626], [-0.033, 2.935, 18.642], [-2.997, 2.927, 18.642], [-4.548, 4.435, 19.994], [-1.52, 4.346, 20.108], [-4.559, 1.374, 20.057], [-1.509, 1.466, 20.081]]}}, {"contact_face": "(110)", "contact_strains_percent": [-0.5, -1.9], "area_angstrom2": 70.6, "formula": "Cu40Ga64O96Zn44", "electron_barrier_eV": 0.54, "hole_barrier_eV": 3.65, "interface_energy_J_per_m2": 1.69, "k_mesh": [6, 2, 1], "largest_force_eV_per_angstrom": 0.077, "relaxation_settled": true, "thickest_mixed_layer_angstrom": 0.0, "contact_atoms": 84, "contact_atoms_over_3.6_angstrom_from_the_semiconductors": 61, "structure_from_the_learned_potential": {"lattice_angstrom": [[0.0, 5.808, 0.0], [-12.153, 0.0, 0.0], [-0.757, 1.418, 39.641]], "species": ["Zn", "Zn", "Zn", "Zn", "Zn", "Zn", "Cu", "Cu", "Cu", "Cu", "Cu", "Cu", "Cu", "Cu", "Cu", "Cu", "Cu", "Zn", "Zn", "Zn", "Zn", "Zn", "Zn", "Zn", "Ga", "O", "O", "O", "O", "O", "O", "O", "O", "Ga", "Ga", "Ga", "Ga", "Ga", "Ga", "Ga", "O", "O", "O", "O", "O", "O", "O", "O", "Ga", "Ga", "Ga", "Ga", "Ga", "Ga", "Ga", "Ga", "O", "O", "O", "O", "O", "O", "O", "O", "O", "O", "O", "O", "O", "O", "O", "O", "Ga", "Ga", "Ga", "Ga", "Ga", "Ga", "Ga", "Ga", "O", "O", "O", "O", "O", "O", "O", "O", "Ga", "Ga", "Ga", "Ga", "Ga", "Ga", "Ga", "Ga", "O", "O", "O", "O", "O", "O", "O", "O", "O", "O", "O", "O", "O", "O", "O", "O", "Ga", "Ga", "Ga", "Ga", "Ga", "Ga", "Ga", "Ga", "O", "O", "O", "O", "O", "O", "O", "O", "Ga", "Ga", "Ga", "Ga", "Ga", "Ga", "Ga", "Ga", "O", "O", "O", "O", "O", "O", "O", "O", "O", "O", "O", "O", "O", "O", "O", "O", "Ga", "Ga", "Ga", "Ga", "Ga", "Ga", "Ga", "Ga", "O", "O", "O", "O", "O", "O", "O", "O", "Ga", "Ga", "Ga", "Ga", "Ga", "Ga", "Ga", "O", "O", "O", "O", "O", "O", "O", "O", "Ga", "Zn", "Zn", "Zn", "Zn", "Zn", "Zn", "Zn", "Cu", "Cu", "Cu", "Cu", "Cu", "Cu", "Cu", "Cu", "Cu", "Cu", "Cu", "Zn", "Zn", "Zn", "Zn", "Zn", "Zn", "Cu", "Zn", "Cu", "Zn", "Cu", "Zn", "Cu", "Zn", "Cu", "Zn", "Cu", "Zn", "Cu", "Zn", "Cu", "Zn", "Cu", "Zn", "Cu", "Zn", "Cu", "Zn", "Cu", "Zn", "Cu", "Zn", "Cu", "Zn", "Cu", "Zn", "Cu", "Zn", "Cu", "Zn", "Cu", "Zn"], "cartesian_positions_angstrom": [[-10.984, 4.391, -15.828], [-10.987, 1.479, -15.82], [-2.861, 1.542, -15.788], [-6.927, 4.383, -15.816], [-2.861, 4.328, -15.794], [-6.924, 1.488, -15.81], [-8.957, 0.032, -15.616], [-8.956, 2.932, -15.556], [-4.877, 0.03, -15.427], [-4.901, 2.936, -15.413], [-0.859, 0.029, -15.344], [-0.837, 2.936, -15.295], [-2.916, 0.024, -13.84], [-6.855, 0.023, -13.812], [-10.985, 0.023, -13.772], [-6.883, 2.939, -13.782], [-2.912, 2.938, -13.7], [-10.968, 2.943, -13.67], [-8.877, 1.413, -13.45], [-8.879, 4.452, -13.456], [-4.882, 1.468, -13.222], [-4.884, 4.394, -13.216], [-0.936, 1.424, -13.176], [-0.935, 4.44, -13.169], [-3.032, 2.932, -11.137], [-4.703, 1.605, -11.109], [-1.341, 1.608, -11.099], [-4.7, 4.255, -11.086], [-1.346, 4.258, -11.077], [-7.677, 1.653, -10.98], [-10.584, 1.662, -10.937], [-7.673, 4.214, -10.948], [-10.587, 4.21, -10.907], [-6.175, 2.929, -10.777], [-12.065, 2.932, -10.679], [-9.126, 2.935, -10.614], [-4.59, 0.032, -10.085], [-1.479, 0.034, -10.073], [-7.613, 0.037, -10.032], [-10.617, 0.039, -10.009], [-3.036, 0.058, -9.12], [-3.032, 2.904, -9.116], [-6.084, 0.06, -9.024], [0.005, 0.061, -8.999], [-9.108, 0.057, -8.968], [-6.094, 2.903, -8.893], [-12.146, 2.904, -8.821], [-9.114, 2.908, -8.751], [-4.505, 2.926, -7.956], [-1.592, 2.929, -7.911], [-7.561, 2.937, -7.762], [-10.651, 2.939, -7.732], [-3.044, 5.77, -7.076], [-6.051, 5.752, -7.052], [-0.026, 5.749, -7.04], [-9.108, 5.749, -7.018], [-4.529, 4.537, -7.084], [-1.557, 4.543, -7.056], [-7.571, 4.56, -6.954], [-10.647, 4.566, -6.94], [-4.53, 1.358, -6.95], [-1.556, 1.352, -6.93], [-7.573, 1.33, -6.868], [-10.646, 1.325, -6.859], [-3.045, 0.151, -5.082], [-0.034, 0.153, -5.071], [-9.109, 0.159, -5.052], [-6.039, 0.152, -5.076], [-3.038, 2.77, -4.931], [0.0, 2.77, -4.931], [-9.115, 2.77, -4.931], [-6.076, 2.77, -4.931], [-1.519, 1.561, -4.864], [-10.634, 1.561, -4.864], [-7.596, 1.561, -4.864], [-4.557, 1.561, -4.864], [-3.038, 4.38, -4.054], [0.0, 4.38, -4.054], [-9.115, 4.38, -4.054], [-6.076, 4.38, -4.054], [-1.519, 4.423, -3.02], [-10.634, 4.423, -3.02], [-7.596, 4.423, -3.02], [-4.557, 4.423, -3.02], [-1.519, 1.426, -2.931], [-10.634, 1.426, -2.931], [-7.596, 1.426, -2.931], [-4.557, 1.426, -2.931], [0.0, 1.469, -1.897], [-9.115, 1.469, -1.897], [-6.076, 1.469, -1.897], [-3.038, 1.469, -1.897], [-1.519, 4.288, -1.087], [-10.634, 4.288, -1.087], [-7.596, 4.288, -1.087], [-4.557, 4.288, -1.087], [0.0, 3.079, -1.02], [-9.115, 3.079, -1.02], [-6.076, 3.079, -1.02], [-3.038, 3.079, -1.02], [0.0, 5.69, -0.913], [-9.115, 5.69, -0.913], [-6.076, 5.69, -0.913], [-3.038, 5.69, -0.913], [-1.519, 4.504, 0.913], [-10.634, 4.504, 0.913], [-7.596, 4.504, 0.913], [-4.557, 4.504, 0.913], [-1.519, 1.308, 1.02], [-10.634, 1.308, 1.02], [-7.596, 1.308, 1.02], [-4.557, 1.308, 1.02], [0.0, 0.099, 1.087], [-9.115, 0.099, 1.087], [-6.076, 0.099, 1.087], [-3.038, 0.099, 1.087], [-1.519, 2.918, 1.897], [-10.634, 2.918, 1.897], [-7.596, 2.918, 1.897], [-4.557, 2.918, 1.897], [0.0, 2.961, 2.931], [-9.115, 2.961, 2.931], [-6.076, 2.961, 2.931], [-3.038, 2.961, 2.931], [0.0, 5.772, 3.02], [-9.115, 5.772, 3.02], [-6.076, 5.772, 3.02], [-3.038, 5.772, 3.02], [-10.634, 0.006, 4.054], [-7.596, 0.006, 4.054], [-4.557, 0.006, 4.054], [-1.519, 0.006, 4.054], [0.0, 2.826, 4.864], [-9.115, 2.826, 4.864], [-6.076, 2.826, 4.864], [-3.038, 2.826, 4.864], [-10.634, 1.616, 4.931], [-7.596, 1.616, 4.931], [-4.557, 1.616, 4.931], [-1.519, 1.616, 4.931], [-10.599, 4.234, 5.072], [-7.592, 4.235, 5.082], [-4.592, 4.235, 5.075], [-1.521, 4.228, 5.052], [-12.137, 3.059, 6.862], [-3.058, 3.057, 6.866], [-9.078, 3.032, 6.934], [-6.106, 3.03, 6.944], [-12.137, 5.632, 6.95], [-3.061, 5.637, 6.953], [-9.079, 5.653, 7.064], [-6.106, 5.655, 7.078], [-1.524, 4.449, 7.016], [-10.608, 4.446, 7.04], [-4.583, 4.444, 7.049], [-7.593, 4.426, 7.074], [-12.131, 1.451, 7.749], [-3.065, 1.452, 7.762], [-9.049, 1.459, 7.923], [-6.131, 1.461, 7.941], [-1.518, 1.477, 8.76], [-10.642, 1.481, 8.846], [-4.544, 1.48, 8.877], [-1.526, 4.327, 8.962], [-10.632, 4.323, 9.001], [-4.552, 4.326, 9.019], [-7.597, 1.481, 9.112], [-7.595, 4.328, 9.12], [-0.016, 4.351, 9.997], [-3.02, 4.351, 10.027], [-9.15, 4.353, 10.079], [-6.041, 4.355, 10.085], [-1.512, 1.455, 10.63], [-10.732, 1.457, 10.714], [-4.46, 1.456, 10.755], [-0.052, 0.171, 10.91], [-2.968, 0.172, 10.939], [-0.056, 2.737, 10.944], [-2.97, 2.732, 10.963], [-9.275, 0.132, 11.076], [-5.926, 0.131, 11.09], [-9.278, 2.776, 11.102], [-5.931, 2.777, 11.106], [-7.597, 1.458, 11.126], [-9.613, 5.811, 13.169], [-9.62, 2.897, 13.19], [-5.691, 2.934, 13.214], [-5.675, 5.772, 13.211], [-1.687, 0.042, 13.501], [-1.658, 2.854, 13.51], [-11.748, 4.381, 13.621], [-7.639, 1.44, 13.704], [-11.707, 1.422, 13.711], [-3.717, 1.462, 13.768], [-3.661, 4.338, 13.788], [-7.662, 4.363, 13.832], [-9.71, 4.36, 15.324], [-9.714, 1.442, 15.321], [-5.669, 1.45, 15.402], [-5.68, 4.352, 15.406], [-1.609, 4.352, 15.606], [-1.606, 1.447, 15.648], [-3.642, 5.803, 15.791], [-11.728, 2.889, 15.764], [-7.701, 2.858, 15.784], [-3.641, 2.903, 15.806], [-7.697, 5.85, 15.795], [-11.731, 5.817, 15.793], [-3.641, 1.442, 17.808], [-5.668, 2.897, 17.633], [-11.743, 1.458, 17.818], [-1.62, 2.91, 17.766], [-7.691, 1.453, 17.86], [-9.711, 2.897, 17.561], [-3.652, 4.359, 17.837], [-5.672, 5.811, 17.631], [-11.735, 4.344, 17.798], [-1.611, 5.797, 17.767], [-7.686, 4.35, 17.798], [-9.713, 5.81, 17.57], [-1.603, 1.449, 19.925], [-3.642, 2.873, 19.816], [-9.714, 1.451, 19.734], [-11.742, 2.908, 19.802], [-5.68, 1.448, 19.822], [-7.688, 2.917, 19.817], [-1.625, 4.352, 19.919], [-3.641, 5.833, 19.822], [-9.719, 4.35, 19.717], [-11.74, 5.797, 19.796], [-5.65, 4.354, 19.809], [-7.691, 5.789, 19.815], [-11.732, 1.449, 21.781], [-1.609, 2.909, 22.076], [-7.683, 1.45, 21.804], [-9.708, 2.913, 21.891], [-3.628, 1.452, 21.857], [-5.652, 2.901, 22.0], [-11.739, 4.353, 21.793], [-1.61, 5.798, 22.075], [-7.666, 4.353, 21.811], [-9.708, 5.794, 21.89], [-3.637, 4.35, 21.762], [-5.651, 5.806, 22.0]]}, "structure_relaxed_in_r2scan": {"lattice_angstrom": [[0.0, 5.808, 0.0], [-12.153, 0.0, 0.0], [-0.736, 1.428, 39.679]], "species": ["Zn", "Zn", "Zn", "Zn", "Zn", "Zn", "Cu", "Cu", "Cu", "Cu", "Cu", "Cu", "Cu", "Cu", "Cu", "Cu", "Cu", "Zn", "Zn", "Zn", "Zn", "Zn", "Zn", "Zn", "Ga", "O", "O", "O", "O", "O", "O", "O", "O", "Ga", "Ga", "Ga", "Ga", "Ga", "Ga", "Ga", "O", "O", "O", "O", "O", "O", "O", "O", "Ga", "Ga", "Ga", "Ga", "Ga", "Ga", "Ga", "Ga", "O", "O", "O", "O", "O", "O", "O", "O", "O", "O", "O", "O", "O", "O", "O", "O", "Ga", "Ga", "Ga", "Ga", "Ga", "Ga", "Ga", "Ga", "O", "O", "O", "O", "O", "O", "O", "O", "Ga", "Ga", "Ga", "Ga", "Ga", "Ga", "Ga", "Ga", "O", "O", "O", "O", "O", "O", "O", "O", "O", "O", "O", "O", "O", "O", "O", "O", "Ga", "Ga", "Ga", "Ga", "Ga", "Ga", "Ga", "Ga", "O", "O", "O", "O", "O", "O", "O", "O", "Ga", "Ga", "Ga", "Ga", "Ga", "Ga", "Ga", "Ga", "O", "O", "O", "O", "O", "O", "O", "O", "O", "O", "O", "O", "O", "O", "O", "O", "Ga", "Ga", "Ga", "Ga", "Ga", "Ga", "Ga", "Ga", "O", "O", "O", "O", "O", "O", "O", "O", "Ga", "Ga", "Ga", "Ga", "Ga", "Ga", "Ga", "O", "O", "O", "O", "O", "O", "O", "O", "Ga", "Zn", "Zn", "Zn", "Zn", "Zn", "Zn", "Zn", "Cu", "Cu", "Cu", "Cu", "Cu", "Cu", "Cu", "Cu", "Cu", "Cu", "Cu", "Zn", "Zn", "Zn", "Zn", "Zn", "Zn", "Cu", "Zn", "Cu", "Zn", "Cu", "Zn", "Cu", "Zn", "Cu", "Zn", "Cu", "Zn", "Cu", "Zn", "Cu", "Zn", "Cu", "Zn", "Cu", "Zn", "Cu", "Zn", "Cu", "Zn", "Cu", "Zn", "Cu", "Zn", "Cu", "Zn", "Cu", "Zn", "Cu", "Zn", "Cu", "Zn"], "cartesian_positions_angstrom": [[-10.997, 4.364, -15.861], [-10.996, 1.5, -15.852], [-2.875, 1.589, -15.79], [-6.953, 4.418, -15.913], [-2.875, 4.273, -15.807], [-6.954, 1.447, -15.91], [-9.005, 0.025, -15.738], [-8.953, 2.936, -15.762], [-4.868, 0.025, -15.472], [-4.954, 2.934, -15.479], [-0.891, 0.023, -15.396], [-0.834, 2.936, -15.264], [-2.946, 0.013, -13.863], [-6.9, 0.026, -13.879], [-11.009, 0.021, -13.822], [-6.909, 2.936, -13.87], [-2.941, 2.949, -13.68], [-11.008, 2.943, -13.67], [-8.926, 1.462, -13.632], [-8.923, 4.404, -13.622], [-4.918, 1.466, -13.24], [-4.928, 4.399, -13.226], [-0.968, 1.4, -13.195], [-0.958, 4.465, -13.181], [-3.036, 2.937, -11.159], [-4.702, 1.617, -11.066], [-1.351, 1.616, -11.066], [-4.7, 4.253, -11.044], [-1.354, 4.256, -11.043], [-7.647, 1.663, -10.908], [-10.59, 1.665, -10.87], [-7.644, 4.213, -10.883], [-10.591, 4.211, -10.842], [-6.167, 2.935, -10.734], [-12.062, 2.936, -10.682], [-9.115, 2.938, -10.655], [-4.594, 0.037, -10.065], [-1.479, 0.038, -10.06], [-7.61, 0.04, -10.011], [-10.616, 0.041, -9.985], [-3.036, 0.056, -9.077], [-3.031, 2.909, -9.059], [-6.08, 0.057, -8.976], [-0.0, 0.058, -8.961], [-9.106, 0.055, -8.93], [-6.082, 2.91, -8.84], [-12.149, 2.912, -8.802], [-9.11, 2.916, -8.751], [-4.499, 2.935, -7.926], [-1.584, 2.936, -7.899], [-7.571, 2.941, -7.764], [-10.643, 2.942, -7.752], [-3.041, 5.77, -7.076], [-6.056, 5.748, -7.045], [-0.02, 5.745, -7.036], [-9.109, 5.744, -7.015], [-4.527, 4.539, -7.019], [-1.553, 4.542, -7.002], [-7.575, 4.552, -6.906], [-10.645, 4.556, -6.903], [-4.53, 1.357, -6.904], [-1.551, 1.354, -6.893], [-7.579, 1.333, -6.839], [-10.644, 1.33, -6.836], [-3.041, 0.16, -5.043], [-0.027, 0.161, -5.037], [-9.111, 0.166, -5.018], [-6.045, 0.16, -5.04], [-3.038, 2.77, -4.931], [0.0, 2.77, -4.931], [-9.115, 2.77, -4.931], [-6.076, 2.77, -4.931], [-1.519, 1.561, -4.864], [-10.634, 1.561, -4.864], [-7.596, 1.561, -4.864], [-4.557, 1.561, -4.864], [-3.038, 4.38, -4.054], [0.0, 4.38, -4.054], [-9.115, 4.38, -4.054], [-6.076, 4.38, -4.054], [-1.519, 4.423, -3.02], [-10.634, 4.423, -3.02], [-7.596, 4.423, -3.02], [-4.557, 4.423, -3.02], [-1.519, 1.426, -2.931], [-10.634, 1.426, -2.931], [-7.596, 1.426, -2.931], [-4.557, 1.426, -2.931], [0.0, 1.469, -1.897], [-9.115, 1.469, -1.897], [-6.076, 1.469, -1.897], [-3.038, 1.469, -1.897], [-1.519, 4.288, -1.087], [-10.634, 4.288, -1.087], [-7.596, 4.288, -1.087], [-4.557, 4.288, -1.087], [0.0, 3.079, -1.02], [-9.115, 3.079, -1.02], [-6.076, 3.079, -1.02], [-3.038, 3.079, -1.02], [0.0, 5.69, -0.913], [-9.115, 5.69, -0.913], [-6.076, 5.69, -0.913], [-3.038, 5.69, -0.913], [-1.519, 4.504, 0.913], [-10.634, 4.504, 0.913], [-7.596, 4.504, 0.913], [-4.557, 4.504, 0.913], [-1.519, 1.308, 1.02], [-10.634, 1.308, 1.02], [-7.596, 1.308, 1.02], [-4.557, 1.308, 1.02], [0.0, 0.099, 1.087], [-9.115, 0.099, 1.087], [-6.076, 0.099, 1.087], [-3.038, 0.099, 1.087], [-1.519, 2.918, 1.897], [-10.634, 2.918, 1.897], [-7.596, 2.918, 1.897], [-4.557, 2.918, 1.897], [0.0, 2.961, 2.931], [-9.115, 2.961, 2.931], [-6.076, 2.961, 2.931], [-3.038, 2.961, 2.931], [0.0, 5.772, 3.02], [-9.115, 5.772, 3.02], [-6.076, 5.772, 3.02], [-3.038, 5.772, 3.02], [-10.634, 0.006, 4.054], [-7.596, 0.006, 4.054], [-4.557, 0.006, 4.054], [-1.519, 0.006, 4.054], [0.0, 2.826, 4.864], [-9.115, 2.826, 4.864], [-6.076, 2.826, 4.864], [-3.038, 2.826, 4.864], [-10.634, 1.616, 4.931], [-7.596, 1.616, 4.931], [-4.557, 1.616, 4.931], [-1.519, 1.616, 4.931], [-10.606, 4.226, 5.038], [-7.595, 4.227, 5.042], [-4.587, 4.226, 5.039], [-1.52, 4.221, 5.018], [-12.141, 3.056, 6.838], [-3.053, 3.056, 6.837], [-9.084, 3.032, 6.895], [-6.105, 3.032, 6.9], [-12.14, 5.642, 6.907], [-3.056, 5.644, 6.903], [-9.082, 5.655, 7.005], [-6.107, 5.656, 7.013], [-1.522, 4.452, 7.013], [-10.614, 4.451, 7.037], [-4.577, 4.449, 7.042], [-7.595, 4.425, 7.075], [-12.14, 1.447, 7.762], [-3.057, 1.447, 7.762], [-9.053, 1.452, 7.907], [-6.136, 1.452, 7.916], [-1.523, 1.473, 8.757], [-10.637, 1.478, 8.817], [-4.552, 1.477, 8.829], [-1.528, 4.333, 8.928], [-10.631, 4.328, 8.961], [-4.554, 4.331, 8.971], [-7.597, 1.478, 9.056], [-7.596, 4.331, 9.076], [-0.017, 4.347, 9.979], [-3.024, 4.348, 10.006], [-9.153, 4.347, 10.06], [-6.038, 4.351, 10.062], [-1.52, 1.45, 10.666], [-10.728, 1.452, 10.704], [-4.465, 1.453, 10.719], [-0.044, 0.175, 10.843], [-2.994, 0.175, 10.878], [-0.045, 2.726, 10.874], [-2.993, 2.725, 10.9], [-9.268, 0.133, 11.036], [-5.926, 0.134, 11.043], [-9.272, 2.77, 11.065], [-5.926, 2.771, 11.064], [-7.591, 1.449, 11.151], [-9.619, 5.784, 13.173], [-9.617, 2.932, 13.203], [-5.674, 2.951, 13.224], [-5.649, 5.766, 13.218], [-1.661, 0.084, 13.635], [-1.632, 2.827, 13.643], [-11.743, 4.388, 13.665], [-7.628, 1.432, 13.68], [-11.686, 1.426, 13.717], [-3.698, 1.469, 13.843], [-3.634, 4.345, 13.86], [-7.657, 4.38, 13.852], [-9.692, 4.372, 15.389], [-9.721, 1.441, 15.28], [-5.63, 1.457, 15.438], [-5.696, 4.358, 15.44], [-1.575, 4.361, 15.698], [-1.623, 1.453, 15.81], [-3.627, 5.774, 15.89], [-11.731, 2.876, 15.787], [-7.696, 2.813, 15.784], [-3.626, 2.944, 15.904], [-7.688, 5.908, 15.808], [-11.736, 5.842, 15.822], [-3.655, 1.444, 17.851], [-5.672, 2.911, 17.643], [-11.767, 1.467, 17.843], [-1.63, 2.93, 17.87], [-7.689, 1.462, 17.911], [-9.72, 2.866, 17.51], [-3.661, 4.369, 17.978], [-5.68, 5.807, 17.641], [-11.732, 4.347, 17.805], [-1.617, 5.788, 17.871], [-7.715, 4.352, 17.72], [-9.721, 5.851, 17.528], [-1.583, 1.456, 20.038], [-3.644, 2.821, 19.882], [-9.692, 1.462, 19.687], [-11.746, 2.906, 19.816], [-5.729, 1.452, 19.814], [-7.689, 2.992, 19.791], [-1.642, 4.359, 19.996], [-3.64, 5.898, 19.895], [-9.754, 4.351, 19.619], [-11.74, 5.813, 19.806], [-5.606, 4.362, 19.832], [-7.698, 5.727, 19.783], [-11.723, 1.455, 21.811], [-1.594, 2.949, 22.151], [-7.681, 1.453, 21.699], [-9.696, 2.917, 21.808], [-3.592, 1.463, 21.969], [-5.64, 2.887, 22.006], [-11.719, 4.361, 21.777], [-1.599, 5.77, 22.146], [-7.63, 4.363, 21.817], [-9.696, 5.802, 21.801], [-3.642, 4.351, 21.762], [-5.634, 5.831, 22.005]]}}], "notes_on_the_results": {"notes": ["at electron barriers under 0.31 eV the Fermi level is inside r²SCAN's own conduction band, whose electrons may hold the barrier up", "the search could add or remove atoms at the chemical potentials given, as if from a reservoir, and the interface energy includes what that gained; had the two crystals been their only source, with pure elements left over, the same cells would give 1.56 J/m², or less if those elements reacted in turn", "the valence edge is the highest level on the k-mesh, without spin–orbit coupling, so the gap and the hole barrier may be a little over this method's converged values"]}, "run_times": ["structure search with the learned potential PET-MAD, 3 runs (108 to 244 atoms): 596 to 1,232 s each on 16 vCPUs (AMD EPYC).", "r²SCAN relaxation, 2 runs (108 to 244 atoms): 119 to 2,711 s each on 16 vCPUs (Intel Xeon).", "r²SCAN single point (108 atoms): 528 s on 16 vCPUs (Intel Xeon).", "r²SCAN single point (244 atoms): 382 s on 60 vCPUs (Intel Xeon)."]}